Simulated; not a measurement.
{"material": "TiRh₃ on GaN(0001)", "family": "contacts to nitride semiconductors", "design": {"semiconductor": "GaN", "face": "(0001)", "contact": "TiRh3"}, "name": "TiRh₃ on GaN(0001)", "semiconductor": "GaN", "semiconductor_face": "(0001)", "contact": "TiRh3", "contact_structure": "relaxed from COD 1537861", "contact_space_group": "Pm-3m", "spin": "none, so any magnetic order is left out", "terminating_element": null, "segregated_element": null, "method": "Periodic cells of alternating semiconductor and contact, each with two interfaces and its own orientation of the contact, which takes the strain. The learned potential PET-MAD chose each cell's endings and arrangement. Our DFT code then relaxed all but the semiconductor's middle in r²SCAN (PAW, 480 eV). A barrier joins r²SCAN's Fermi level to the bulk's HSE06 band edges through the electrostatic potential in that middle, with spin–orbit coupling in the valence edge. It is the named face's, and the interface energy is the mean of that face's and the opposite one's. The interface energy is against the bulk semiconductor and the strained contact, whose strain energy is the learned potential's, at the chemical potentials given, which are in the middle of any range that is left free, and against the pure element for any added atoms. That with no reservoir has each cell at the potentials that favour it least, of those that the two crystals allow. A relaxation has settled once its forces are under 0.12 eV/Å and the next step promises under 0.03 eV, or once they are under 0.35 eV/Å and two steps have gained under 0.03 eV.", "check_against_measurements": {"summary": "This method failed its comparison with measurements on such contacts. Against published electron barriers of 13 contacts on GaN and AlN, it was 1.16 eV off (root mean square), though studies of n-type and p-type layers differ by more than that among themselves. Within one study, the difference between two contacts was 1.00 eV off, which is worse than the 0.42 eV of predicting none. AlGaN₂, BN, most compounds and interface energies are unchecked. That comparison came before the search was made to favour stoichiometric faces, and a rerun of most of its cases was still worse than predicting none. The calculated gaps of GaN and AlN are 3.15 and 5.61 eV, against a measured 3.43 (Liu et al., MRS Proceedings) and 6.02 (Physical Review B 82, 075208, 2010). So these values are this method's, and aren't known to be a real contact's.", "properties": {}}, "notes": ["on this polar face the barrier is rough, as the potential's slope in the semiconductor's middle is followed in a straight line to the face", "every interface is clean and at 0 K; the search lets the outer 3 to 4 Å of each crystal mix, which for a reactive metal can take up most or all of the contact, as that may be only 11 Å thick", "the search is short and can miss the lowest arrangement, and the barriers have no image lowering or band bending", "the k-mesh is shifted to leave out the zone's centre, so states at a band's very edge aren't sampled; a negative barrier means that the Fermi level lies in the band, and its size is rough", "VASP supplied the band edges' small steps from the k-mesh to the true extrema, and the spin–orbit shift", "in choosing the cells, any more or less N than a stoichiometric face has was priced at whichever end of the semiconductor's range of chemical potentials favours it least", "the search could add or remove outer atoms, so the element that meets the contact needn't be the one that usually ends this face"], "caution": "Some of these results are doubtful; see the notes after them.", "electron_barrier_eV": 0.99, "hole_barrier_eV": 2.16, "hse06_band_gap_eV": 3.15, "interface_energy_J_per_m2": 0.89, "interface_energy_with_no_reservoir_J_per_m2": 1.99, "values_are": "means over the cells", "cells_without_a_result": 0, "barrier_standard_error_eV": 0.27, "barrier_standard_error_is": "from the 0.27 eV by which such a contact's cells usually scatter", "chemical_potentials_against_the_elements_eV": {"Ga": -0.65, "N": -0.65, "Ti": -1.35, "Rh": -0.45}, "cells": [{"contact_face": "(111)", "contact_strains_percent": [2.2, 2.2], "area_angstrom2": 26.4, "formula": "Ga27N27Rh19Ti9", "electron_barrier_eV": 0.99, "hole_barrier_eV": 2.16, "interface_energy_J_per_m2": 0.89, "rough_electron_barrier_at_the_opposite_face_eV": 0.96, "k_mesh": [6, 6, 1], "largest_force_eV_per_angstrom": 0.117, "relaxation_settled": true, "thickest_mixed_layer_angstrom": 2.4, "contact_atoms": 28, "contact_atoms_over_3.6_angstrom_from_the_semiconductors": 17, "structure_from_the_learned_potential": {"lattice_angstrom": [[0.0, 5.523, 0.0], [-4.783, -2.761, 0.0], [-1.252, 1.922, 38.97]], "species": ["Ti", "Rh", "Rh", "Rh", "Rh", "Rh", "Ti", "Ti", "N", "N", "N", "Ga", "Ga", "Ga", "N", "N", "N", "Ga", "Ga", "Ga", "N", "N", "N", "Ga", "Ga", "Ga", "N", "N", "N", "Ga", "Ga", "Ga", "N", "N", "N", "Ga", "Ga", "Ga", "N", "N", "N", "Ga", "Ga", "Ga", "N", "N", "N", "Ga", "Ga", "Ga", "N", "N", "N", "Ga", "Ga", "Ga", "N", "N", "N", "Ga", "Ti", "Ga", "Rh", "Rh", "Ga", "Ti", "Rh", "Rh", "Rh", "Ti", "Ti", "Rh", "Rh", "Rh", "Ti", "Rh", "Rh", "Rh", "Ti", "Rh", "Rh", "Rh"], "cartesian_positions_angstrom": [[-1.414, 3.137, -15.034], [-3.825, -1.078, -14.946], [-1.45, 0.312, -14.806], [-3.812, 1.669, -14.8], [-0.569, 2.098, -12.82], [-2.713, 3.337, -12.79], [-3.078, 0.191, -12.681], [-0.168, 5.234, -12.613], [-1.596, 2.771, -10.776], [-3.144, 0.036, -10.672], [-0.009, 5.47, -10.632], [-4.762, -0.926, -10.098], [-3.154, 1.853, -10.026], [-1.599, 4.574, -10.013], [-0.003, 1.848, -8.135], [-3.174, 1.849, -8.091], [-1.598, 4.592, -8.084], [0.003, 0.008, -7.467], [-3.194, 0.001, -7.459], [-1.583, 2.757, -7.44], [-3.189, -0.001, -5.514], [0.002, 0.004, -5.519], [-1.59, 2.759, -5.503], [0.004, 1.84, -4.861], [-1.591, -0.918, -4.866], [-3.189, 1.841, -4.865], [0.0, 1.841, -2.917], [-1.594, -0.92, -2.917], [-3.188, 1.841, -2.917], [-3.188, 0.0, -2.277], [0.0, 0.0, -2.277], [-1.594, 2.761, -2.277], [-3.188, 0.0, -0.32], [0.0, 0.0, -0.32], [-1.594, 2.761, -0.32], [0.0, 1.841, 0.32], [-1.594, -0.92, 0.32], [-3.188, 1.841, 0.32], [0.0, 1.841, 2.277], [-1.594, -0.92, 2.277], [-3.188, 1.841, 2.277], [-3.188, 0.0, 2.917], [0.0, 0.0, 2.917], [-1.594, 2.761, 2.917], [-3.191, -0.002, 4.881], [-0.001, 0.001, 4.872], [-1.595, 2.76, 4.879], [-0.002, 1.836, 5.508], [-1.59, -0.92, 5.499], [-3.194, 1.844, 5.499], [-1.586, -0.921, 7.46], [-3.2, 1.847, 7.461], [-0.004, 1.83, 7.478], [-3.184, 0.002, 8.061], [-1.603, 2.764, 8.076], [-0.002, 5.514, 8.119], [-3.156, 0.021, 10.008], [-1.631, 2.775, 10.029], [-0.013, 5.5, 10.145], [-3.215, -1.777, 10.8], [-1.605, 0.975, 10.777], [-4.778, 0.851, 10.801], [-4.359, -0.293, 13.026], [-1.931, 1.03, 13.137], [-1.954, 3.809, 13.18], [-4.347, 2.431, 13.328], [-3.438, -1.877, 15.275], [-1.074, -0.496, 15.308], [-3.474, 0.894, 15.324], [-0.959, 2.228, 15.348], [-2.688, -0.45, 17.565], [-0.258, 0.899, 17.501], [-2.651, 2.283, 17.496], [-0.274, 3.667, 17.52], [-4.234, 2.275, 19.672], [-1.861, 3.661, 19.704], [-4.252, -0.485, 19.707], [-1.852, 0.901, 19.686], [-1.084, 2.255, 21.915], [-3.45, 0.922, 21.87], [-1.046, -0.468, 21.874], [-3.457, -1.863, 21.89]]}, "structure_relaxed_in_r2scan": {"lattice_angstrom": [[0.0, 5.523, 0.0], [-4.783, -2.761, 0.0], [-1.238, 2.005, 38.961]], "species": ["Ti", "Rh", "Rh", "Rh", "Rh", "Rh", "Ti", "Ti", "N", "N", "N", "Ga", "Ga", "Ga", "N", "N", "N", "Ga", "Ga", "Ga", "N", "N", "N", "Ga", "Ga", "Ga", "N", "N", "N", "Ga", "Ga", "Ga", "N", "N", "N", "Ga", "Ga", "Ga", "N", "N", "N", "Ga", "Ga", "Ga", "N", "N", "N", "Ga", "Ga", "Ga", "N", "N", "N", "Ga", "Ga", "Ga", "N", "N", "N", "Ga", "Ti", "Ga", "Rh", "Rh", "Ga", "Ti", "Rh", "Rh", "Rh", "Ti", "Ti", "Rh", "Rh", "Rh", "Ti", "Rh", "Rh", "Rh", "Ti", "Rh", "Rh", "Rh"], "cartesian_positions_angstrom": [[-1.461, 2.996, -15.075], [-3.843, -1.168, -14.972], [-1.483, 0.219, -14.808], [-3.834, 1.567, -14.803], [-0.527, 2.124, -12.843], [-2.664, 3.349, -12.81], [-3.035, 0.23, -12.652], [-0.119, 5.287, -12.62], [-1.603, 2.785, -10.766], [-3.157, 0.042, -10.663], [-0.009, 5.496, -10.637], [-4.784, -0.903, -10.095], [-3.158, 1.871, -10.032], [-1.598, 4.583, -10.026], [-0.005, 1.856, -8.125], [-3.182, 1.856, -8.085], [-1.599, 4.604, -8.082], [-0.001, 0.016, -7.466], [-3.195, 0.008, -7.461], [-1.588, 2.767, -7.445], [-3.191, 0.004, -5.51], [-0.0, 0.008, -5.513], [-1.592, 2.765, -5.501], [0.001, 1.844, -4.864], [-1.594, -0.914, -4.869], [-3.19, 1.845, -4.869], [0.0, 1.841, -2.917], [-1.594, -0.92, -2.917], [-3.188, 1.841, -2.917], [-3.188, 0.0, -2.277], [0.0, 0.0, -2.277], [-1.594, 2.761, -2.277], [-3.188, 0.0, -0.32], [0.0, 0.0, -0.32], [-1.594, 2.761, -0.32], [0.0, 1.841, 0.32], [-1.594, -0.92, 0.32], [-3.188, 1.841, 0.32], [0.0, 1.841, 2.277], [-1.594, -0.92, 2.277], [-3.188, 1.841, 2.277], [-3.188, 0.0, 2.917], [0.0, 0.0, 2.917], [-1.594, 2.761, 2.917], [-3.188, 0.002, 4.877], [0.001, 0.004, 4.868], [-1.592, 2.762, 4.873], [-0.0, 1.84, 5.513], [-1.588, -0.918, 5.503], [-3.19, 1.848, 5.504], [-1.581, -0.916, 7.456], [-3.192, 1.855, 7.46], [0.0, 1.839, 7.475], [-3.178, 0.008, 8.069], [-1.597, 2.772, 8.095], [0.003, 5.52, 8.126], [-3.138, 0.033, 10.004], [-1.616, 2.789, 10.051], [-0.009, 5.519, 10.122], [-3.22, -1.765, 10.824], [-1.601, 0.985, 10.775], [-4.751, 0.866, 10.84], [-4.333, -0.367, 13.024], [-1.936, 0.962, 13.114], [-1.95, 3.763, 13.193], [-4.344, 2.39, 13.328], [-3.468, -1.87, 15.291], [-1.101, -0.492, 15.312], [-3.486, 0.879, 15.298], [-0.995, 2.215, 15.362], [-2.688, -0.462, 17.562], [-0.269, 0.894, 17.504], [-2.659, 2.285, 17.492], [-0.282, 3.662, 17.51], [-4.252, 2.264, 19.666], [-1.866, 3.656, 19.69], [-4.259, -0.492, 19.695], [-1.867, 0.892, 19.673], [-1.076, 2.276, 21.889], [-3.452, 0.917, 21.845], [-1.06, -0.467, 21.848], [-3.464, -1.87, 21.874]]}}], "notes_on_the_results": {"notes": ["in its cell the two crystals have mixed, so the interface isn't abrupt: the barrier there is that of the mixed layer found, and not of the contact's own crystal and face, and the interface energy includes the heat of that reaction, as far as this thin cell and short search let it go", "the search could add or remove atoms at the chemical potentials given, as if from a reservoir, and the interface energy includes what that gained; had the two crystals been their only source, with pure elements left over, the same cells would give 1.99 J/m², or less if those elements reacted in turn"]}, "run_times": ["structure search with the learned potential PET-MAD, 2 runs (82 to 130 atoms): 375 to 659 s each on 16 vCPUs (Intel Xeon).", "r²SCAN relaxation in our DFT code (82 atoms): 134 s on 16 vCPUs (AMD EPYC).", "r²SCAN single point in our DFT code (82 atoms): 303 s on 16 vCPUs (AMD EPYC)."]}